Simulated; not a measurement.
{"formula": "SmNiO3", "space_group": "Pnma", "property": "Bader charges", "method": {"name": "r²SCAN+U (U = 2.4 eV on Ni), with Bader's analysis of the density", "program": "our DFT code", "known_error": "In our tests on ten compounds of lanthanides with 4f in the core, our DFT code's charge on the lanthanide was 0.03 to 0.08 e higher than VASP's, and no other element's differed by more."}, "notes": ["Sites are numbered by element in the order of the structure's list, and are given only where an element's atoms differ by 0.05 e or more.", "A range is over the atoms of one site, which the magnetic order or its distortion makes unlike.", "A Bader charge is not an oxidation state: in a salt it's usually smaller, and in an alloy it also counts how the atoms share the space.", "Our own script averages the atoms' charges, and gives any maximum of the density on a bond between two like atoms of a non-metal or metalloid to those atoms.", "The remaining notes are on the crystal's structure and ground state.", "Sm is calculated as trivalent, with its 4f electrons held in the core, so their moment and levels are left out. Its PAW file is pslibrary's, regenerated with an added f projector that was set by agreement with VASP.", "Sm's empty 4f level may really lie below the conduction band, and narrow the gap.", "In our tests on oxides of divalent Mn or Ni, the gap in r²SCAN with a U was mostly too narrow, by up to 1.8 eV.", "r²SCAN+U can choose the wrong magnetic order, or give one to a crystal that really has none."], "values": {"mean_charges_e": {"Sm": 2.21, "Ni": 1.43, "O": -1.22}, "charges_of_unlike_sites_e": {"Ni": {"from": 1.38, "to": 1.49}}, "mean_basin_volumes_Å3": {"Sm": 14.3, "Ni": 7.3, "O": 11.0}}, "structure": {"cell": {"a": 5.463, "b": 7.556, "c": 5.305}, "sites": [["Sm", "4c", 0.057, 0.25, 0.4867], ["Ni", "4a", 0, 0, 0], ["O", "4c", 0.4823, 0.25, 0.5831], ["O", "8d", 0.207, 0.544, 0.706]], "relaxed_in": "r²SCAN+U (U = 2.4 eV on Ni)", "starting_structure": "a measured one from the Crystallography Open Database"}, "ground_state": {"method": "r²SCAN+U", "program": "our DFT code", "energy_above_hull_meV_per_atom": 0, "magnetic_order_without_4f_moments": "ferromagnetic"}, "notes_on_the_results": {"notes": ["The remaining notes are on the crystal's structure and ground state.", "The gap depends on the magnetic order: on the k-points of the final runs in r²SCAN+U, an order with opposed spins at +19.9 meV per Ni has a gap about 0.4 eV wider than the given order's.", "A distortion to a lower symmetry shifts atoms by up to 0.04 Å, which is averaged out in the structure that is given. Before that averaging, half of Ni has 6 O (2 at 1.98, 2 at 2.00 and 2 at 2.01 Å) and half has 6 O (2 at 1.90, 2 at 1.91 and 2 at 1.92 Å). Without that distortion it may have no gap.", "The search for the ground state also went on from the structure and moments of another calculation of this crystal, which had ended lower than its usual starts, and whose times aren't counted here. That calculation began from its own structure, in space group P2_1/c, which may have been a measured one."]}, "run_times": {"this_property": ["Our DFT code, r²SCAN+U single point with Bader charges (20 atoms, 200 k-points, spin-polarised): 2.5 min on 16 vCPUs (Intel Xeon)."]}}